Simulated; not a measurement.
{"reaction": "GeCl2(NH2)2 → GeCl(NH2)2 + Cl", "what": "Loss of Cl from diaminodichlorogermane as a radical, in the gas", "ligands": {"NH2": "amido"}, "about": "Each species is calculated as one uncharged molecule in vacuum, in its lowest form found, whatever its form in a real solid, liquid or vapour. Molecules are chosen to fill series, and some have never been made.", "series": ["Loss of Cl from MCl2(NH2)2 as a radical, in the gas", "Loss of X from Ge(NH2)2X2 as a radical, in the gas", "Loss of Cl from GeCl2Z2 as a radical, in the gas", "Loss of Cl from GeClₙ(NH2)₄₋ₙ as a radical, in the gas"], "method": {"program": "The DFT code, in Gaussian basis sets, with all electrons and scalar relativity (X2C).", "structures": "Shapes, conformers and spins were searched with the learned potential OrbMol-v2. The lowest few of each spin were then relaxed in PBE0-D3(BJ), which also gave the harmonic vibrations. That used x2c-TZVPPall on C and H, and the energies' basis on other atoms.", "energies": "Single points on those structures, each with a search for lower electronic states, in x2c-TZVPPall (quadruple zeta from K on) with added diffuse functions, and with no counterpoise correction. Open shells are unrestricted, and so is a singlet where that lowers it. Each species has the spin that is lowest in ωB97M-V, which is the main method. ωB97M(2) is a double hybrid.", "CCSD(T)": "On restricted Hartree–Fock orbitals, in x2c-TZVPPall, plus MP2's change on going to x2c-QZVPPall with added diffuse functions. Hf to Hg instead have cc-pwCVTZ-PP and cc-pwCVQZ-PP, with core potentials. The valence is correlated, with any shells just under it, and the rest is frozen. It isn't extrapolated to a complete basis.", "thermal_terms": "An ideal gas at 1 bar, of rigid rotors with PBE0-D3(BJ)'s unscaled harmonic vibrations. The entropy of modes under about 100 cm⁻¹ is damped by Grimme's formula. Only one conformer counts, so entropies and free energies of floppy molecules are rough. All the methods share these terms, and the spin–orbit shift.", "charges_and_bond_orders": "Intrinsic charges and spin populations come from the DFT code's own form of intrinsic atomic orbitals, and bond orders are Wiberg–Mayer indices in similar orbitals.", "spin_orbit_coupling": "Only degenerate radicals' first-order lowering is counted, from their PBE0 orbitals, or for a free atom from the DFT code's built-in PBE atom."}, "check_against_measurements": "On 36 measured main-group bond enthalpies (nearly all to H, halogens or alkyls, and none of them to Ga or In), ωB97M-V is off by a mean of 10 kJ/mol (3.1%), and passes the marks that were set beforehand. Its changes between like molecules are 18% off, and 40 of the 40 clear ones have the right sign. The other methods' mean errors are PBE0-D3(BJ) 4.7% on 39, r²SCAN-D4 5.4% on 39, ωB97M(2) 3.3%, CCSD(T) 3.3% on 38. Cases that the two ωB97M functionals were probably fitted to don't count for those.", "check_of_the_search": "Of 139 random reactions that were searched again, with 2.5 times the effort and other random starts, 0 of 263 species and 2 of 32 saddles came out over 4 kJ/mol lower. The largest fall in a barrier was 41 kJ/mol (13%). The reaction enthalpies moved by a mean of 0.1 kJ/mol (0.04%). That leaves out 1 whose repeat hadn't ended.", "products_less_reactants": {"enthalpy_at_298_K_kJ_per_mol": {"ωB97M-V": 400.2, "PBE0-D3(BJ)": 395.2, "r²SCAN-D4": 391.3, "ωB97M(2)": 405.1, "CCSD(T)": 401.8}, "agreement": "The 5 values agree on its sign. They span 14 kJ/mol, or 3% of ωB97M-V's.", "its_parts_kJ_per_mol": {"ωB97M-V electronic energy": 408.0, "spin–orbit shift": -3.7, "PBE0-D3(BJ) zero-point energy": -6.9, "heating to 298 K": 2.7}, "PBE0-D3(BJ)_entropy_at_298_K_J_per_mol_K": 146, "ωB97M-V_Gibbs_energy_at_1_bar_kJ_per_mol": {"298 K": 357, "500 K": 327, "700 K": 297}, "D3(BJ)_dispersion's_part_of_PBE0's_value_kJ_per_mol": 6.7}, "the_broken_bond_in_PBE0-D3(BJ)": {"ligand": "Cl", "distances_Å": {"Ge–Cl": 2.148}, "bond_order": 0.83, "relaxed_force_constant_N_per_m": 240, "ligand's_intrinsic_charge_e": -0.34, "ligand's_Bader_charge_e": -0.57, "electronic_energy_to_part_the_unrelaxed_fragments_kJ_per_mol": 409, "their_relaxation_afterwards_kJ_per_mol": {"the rest": -7, "the ligand": 0}}, "ceilings_on_the_rate": {"method": "A rough ceiling, as no path was searched: the equilibrium constant, times the rate at which the two products would rejoin if every collision of hard spheres 5 Å across did so, and at most kT/h. A barrier to rejoining, a change of spin or the need to line up makes the real rate lower, perhaps by powers of ten. It's the forward rate alone, in the high-pressure limit, so a small molecule at a reactor's pressure can be far slower, and a surface far faster. The rates aren't checked against measurements, and an error of 10 kJ/mol changes one 8-fold at 300 °C. The methods share their entropies, whose error can be tenfold too, and isn't in the spread.", "200 °C": {"log10_of_the_rate_per_s": {"ωB97M-V": -26.7, "PBE0-D3(BJ)": -26.1, "r²SCAN-D4": -25.7, "ωB97M(2)": -27.2, "CCSD(T)": -26.9}, "spread_across_methods_in_powers_of_ten": 1.5, "in_ωB97M-V": {"set_by": "the products' parting", "ΔH_kJ_per_mol": 400, "log10_of_the_prefactor_of_exp(−ΔH/RT)_per_s": 17.5}}, "300 °C": {"log10_of_the_rate_per_s": {"ωB97M-V": -19.0, "PBE0-D3(BJ)": -18.5, "r²SCAN-D4": -18.2, "ωB97M(2)": -19.4, "CCSD(T)": -19.1}, "spread_across_methods_in_powers_of_ten": 1.3, "in_ωB97M-V": {"set_by": "the products' parting", "ΔH_kJ_per_mol": 401, "log10_of_the_prefactor_of_exp(−ΔH/RT)_per_s": 17.5}}, "400 °C": {"log10_of_the_rate_per_s": {"ωB97M-V": -13.6, "PBE0-D3(BJ)": -13.2, "r²SCAN-D4": -12.9, "ωB97M(2)": -14.0, "CCSD(T)": -13.7}, "spread_across_methods_in_powers_of_ten": 1.1, "in_ωB97M-V": {"set_by": "the products' parting", "ΔH_kJ_per_mol": 400, "log10_of_the_prefactor_of_exp(−ΔH/RT)_per_s": 17.5}}}, "species": [{"species": "GeCl2(NH2)2", "name": "diaminodichlorogermane", "formula": "H4Cl2GeN2", "spin": "singlet", "starts_relaxed": {"by the learned potential": 32, "by DFT, until clearly higher": 1}, "in_PBE0-D3(BJ)": {"bonds_to_the_centre": [{"ligand": "Cl", "count": 2, "distances_Å": {"Ge–Cl": 2.148}, "bond_order": 0.83, "relaxed_force_constant_N_per_m": 240, "ligand's_intrinsic_charge_e": -0.34}, {"ligand": "NH2", "count": 2, "distances_Å": {"Ge–N": 1.799}, "bond_order": 0.92, "relaxed_force_constant_N_per_m": 358, "ligand's_intrinsic_charge_e": -0.28}], "angles_degrees": {"Cl–Ge–Cl": [106], "Cl–Ge–N": [105, 116], "N–Ge–N": [108]}, "centre's_charge_e": {"intrinsic": 1.23, "Bader": 2.1}, "dipole_moment_D": 1.77, "highest_filled_level_eV": -8.27, "orbital_gap_eV": 7.35, "zero_point_energy_kJ_per_mol": 145.4, "entropy_at_298_K_J_per_mol_K": 371, "strongest_harmonic_infrared_bands_[cm⁻¹,km/mol]": [[418, 85], [577, 396], [1567, 72], [3568, 59], [3670, 63]], "atoms_Å": "Ge 0.000 0.000 0.000; Cl 1.588 0.566 -1.331; Cl -1.472 1.558 -0.139; N 0.786 -0.213 1.604; H 1.449 0.513 1.838; H 0.135 -0.342 2.366; N -0.881 -1.515 -0.408; H -0.280 -2.321 -0.519; H -1.496 -1.432 -1.204"}}, {"species": "GeCl(NH2)2", "name": "diamidochlorogermanium", "formula": "H4ClGeN2", "spin": "doublet", "⟨S²⟩_in_ωB97M-V": 0.754, "starts_relaxed": {"by the learned potential": 32, "by DFT, until clearly higher": 4}, "in_PBE0-D3(BJ)": {"bonds_to_the_centre": [{"ligand": "Cl", "count": 1, "distances_Å": {"Ge–Cl": 2.197}, "bond_order": 0.85, "relaxed_force_constant_N_per_m": 192, "ligand's_intrinsic_charge_e": -0.36}, {"ligand": "NH2", "count": 2, "distances_Å": {"Ge–N": 1.829}, "bond_order": 1.02, "relaxed_force_constant_N_per_m": 306, "ligand's_intrinsic_charge_e": -0.25}], "angles_degrees": {"Cl–Ge–N": [104, 115], "N–Ge–N": [103]}, "centre's_charge_e": {"intrinsic": 0.91, "Bader": 1.53}, "centre's_intrinsic_spin_population": 0.61, "dipole_moment_D": 2.03, "highest_filled_level_eV": -6.29, "orbital_gap_eV": 3.14, "zero_point_energy_kJ_per_mol": 138.5, "entropy_at_298_K_J_per_mol_K": 352, "strongest_harmonic_infrared_bands_[cm⁻¹,km/mol]": [[369, 61], [541, 183], [574, 158], [699, 57], [3558, 35]], "atoms_Å": "Ge 0.000 0.000 0.000; Cl -1.259 1.778 -0.280; N 1.090 0.463 1.393; H 0.615 0.840 2.201; H 1.731 -0.265 1.682; N 1.179 -0.319 -1.362; H 1.818 0.453 -1.512; H 0.744 -0.565 -2.240"}}, {"species": "Cl", "name": "chlorine atom", "formula": "Cl", "smiles": "[Cl]", "spin": "doublet", "⟨S²⟩_in_ωB97M-V": 0.752}], "run_times": ["search over shapes, conformers and spins, with the learned potential OrbMol-v2, 2 runs (8 to 9 atoms): 42 to 62 s each on 4 vCPUs (AMD EPYC).", "PBE0-D3(BJ) relaxations and vibrations, in the DFT code, 3 runs (1 to 9 atoms): 5 to 303 s each on 4 vCPUs (AMD EPYC, Intel Xeon).", "single points in four functionals, with PBE0's charges and bond orders, in the DFT code, 3 runs (1 to 9 atoms): 7 to 63 s each on 4 vCPUs (AMD EPYC, Intel Xeon).", "CCSD(T) in a triple-zeta basis, and MP2 in a quadruple-zeta one, in the DFT code (9 atoms): 34 s on 16 vCPUs (AMD EPYC).", "CCSD(T) in a triple-zeta basis, and MP2 in a quadruple-zeta one, in the DFT code (8 atoms): 96 s on 8 vCPUs (AMD EPYC).", "CCSD(T) in a triple-zeta basis, and MP2 in a quadruple-zeta one, in the DFT code (1 atoms): 4 s on 4 vCPUs (AMD EPYC).", "PBE0-D3(BJ) single points of the two unrelaxed fragments, in the DFT code (8 atoms): 9 s on 4 vCPUs (AMD EPYC)."]}